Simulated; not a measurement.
{"formula": "Rb2CuPS4", "space_group": "Fddd", "property": "Bader charges", "method": {"name": "r²SCAN+rVV10, with Bader's analysis of the density", "program": "our DFT code", "known_error": "In our tests on over 100 crystals, our DFT code's and VASP's mean charges of an element differed by 0.01 e in the median, and by about 0.3 e at most, in perchlorates, where our DFT code's match a calculation with all the electrons."}, "notes": ["A Bader charge is not an oxidation state: in a salt it's usually smaller, and in an alloy it also counts how the atoms share the space.", "Our own script averages the atoms' charges, and gives any maximum of the density on a bond between two like atoms of a non-metal or metalloid to those atoms.", "The remaining notes are on the crystal's structure and ground state.", "r²SCAN+rVV10 puts Cu's and Ag's filled d levels too high, so such a compound's gap is typically 0.6 to 1.1 eV too narrow, and can close."], "values": {"mean_charges_e": {"Rb": 0.84, "Cu": 0.47, "P": 1.53, "S": -0.92}, "mean_basin_volumes_Å3": {"Rb": 29.1, "Cu": 14.9, "P": 10.1, "S": 31.7}}, "structure": {"origin_choice": 2, "cell": {"a": 5.747, "b": 12.62, "c": 23.183}, "sites": [["Rb", "16g", 0.125, 0.125, 0.302], ["Cu", "8a", 0.125, 0.125, 0.125], ["P", "8b", 0.125, 0.125, 0.625], ["S", "32h", 0.0877, 0.2819, 0.8249]], "relaxed_in": "r²SCAN+rVV10", "starting_structure": "a calculated one from the Alexandria database"}, "ground_state": {"method": "r²SCAN+rVV10", "program": "our DFT code", "energy_above_hull_meV_per_atom": 68, "magnetic_order": "none"}, "run_times": {"this_property": ["Our DFT code, r²SCAN+rVV10 single point with Bader charges (16 atoms, 120 k-points): 19 s on 16 vCPUs (Intel Xeon)."]}}